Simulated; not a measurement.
{"formula": "Sr3Ga3Al2", "space_group": "Pnma", "property": "orbital make-up of the electronic states", "method": {"name": "r²SCAN, with Löwdin's projections of the states", "program": "our DFT code", "known_error": "In our tests on 61 crystals, our DFT code and VASP agreed within 0.05 eV on a centre and 1 point on a share nine times in ten, but another choice of orbitals often changes a share by 10 to 60% of itself, and typically moves a centre by 0.1 eV, or by 0.3 for an early metal's d and 0.7 for a metal's p."}, "notes": ["Our DFT code projects the states on free atoms' orbitals, made orthogonal by Löwdin's method, and our own script averages over energy, so counts and shares are approximate.", "A shell's centre is the mean energy of the middle 80% of its filled states, over all its element's atoms, and its marks are the means around their 10% and 90% points. Its count includes its share of the bonds, so a formally empty shell has one too.", "Energies are from the Fermi level, and states are counted down to −17 eV. A shell may have gaps between its marks, so its centre is a mean and needn't be a level. Weight in a distant band can pull a mark far out, and the centre too.", "Densities of states are of both spins, and are converged to about 5%, except beside narrow peaks and in dips. Those at the Fermi level are averaged over about 0.1 eV, so beside a steep edge they take in its tail.", "The rest of the states lies in shells that aren't named, such as most elements' outer s, or in no orbital, as between the atoms. Most metals' empty p shells aren't projected on, so their neighbours' counts and shares take in part of that weight.", "The empty d shell of Sr is projected on for the shares, and not for the counts.", "The d shell of Sr is wide enough to take in part of the neighbours' states, so its weight at the Fermi level can be too high."], "structure": {"cell": {"a": 8.563, "b": 15.535, "c": 6.327}, "sites": [["Sr", "4c", 0.1888, 0.25, 0.0991], ["Sr", "8d", 0.0424, 0.1094, 0.6274], ["Ga", "4c", 0.3317, 0.25, 0.5778], ["Ga", "8d", 0.187, 0.0372, 0.1224], ["Al", "8d", 0.1045, 0.5966, 0.8883]], "relaxed_in": "r²SCAN", "starting_structure": "a calculated one from the Alexandria database"}, "values": {"filled_shells": {"Ga 4s": {"electrons_per_atom": 1.3, "centre_eV": -6.01, "lower_mark_eV": -8.1, "upper_mark_eV": -2.2}, "Ga 4p": {"electrons_per_atom": 2.7, "centre_eV": -1.77, "lower_mark_eV": -5.2, "upper_mark_eV": -0.3}, "Al 3p": {"electrons_per_atom": 2.4, "centre_eV": -2.74, "lower_mark_eV": -6.7, "upper_mark_eV": -0.6}}, "states_at_the_fermi_level_per_eV_per_atom": 0.42, "mean_states_per_eV_per_atom_in_ranges_from_the_fermi_level": {"−1.5 to 0 eV": 0.57, "−0.3 to 0 eV": 0.44, "0 to 0.3 eV": 0.34, "0 to 1.5 eV": 0.46}, "shares_at_the_fermi_level_percent": {"Ga 4p": 44, "Sr 4d": 37, "Al 3p": 11, "Ga 4s": 2, "the rest": 5}, "states_at_the_fermi_level_per_eV_per_atom_of_its_element": {"Sr 4d": 0.41, "Ga 4s": 0.027, "Ga 4p": 0.5, "Al 3p": 0.19}}, "ground_state": {"method": "r²SCAN", "program": "our DFT code", "energy_above_hull_meV_per_atom": 35, "magnetic_order": "none"}, "notes_on_the_results": {"notes": ["Within 1.5 eV of the Fermi level the density of states, per eV and atom and averaged over about 0.1 eV, is highest (0.84) at −0.70 eV. It stays above half of that from −1.93 to +0.03 eV, which reaches beyond those 1.5 eV. Within 1.5 eV of the Fermi level it is lowest (0.26) at +0.40 eV.", "The remaining notes are on the crystal's structure and ground state.", "Another structure of this formula, one from Alexandria in space group Cmcm, lies 19 meV per atom below the crystal."]}, "run_times": {"this_property": ["Our DFT code, r²SCAN single point with density of states, 2 runs (32 atoms, 72 k-points, 440-point k-mesh for the density of states): 5.3 to 7.5 min each on 16 vCPUs (Intel Xeon).", "Of these, the runs added for the analysis of the shells (methods run: r²SCAN) used 2.0 vCPU-hours.", "Of these, the runs added for the analysis of the Fermi level (methods run: r²SCAN) used 86 vCPU-minutes.", "A calculation may also rest on runs that weren't added for it."]}}